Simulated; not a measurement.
{"formula": "FeV4O12", "space_group": "P1", "property": "band gap and magnetic moments under pressure", "method": {"name": "r²SCAN+U (U = 2.5 eV on Fe and 1 eV on V), from cells of slightly less and more volume with the shape and atoms relaxed, at 0 K", "program": "dft", "known_error": "In our tests of r²SCAN on nine mostly stiff crystals without moments, the gap's dE/d ln V was on average 1.0 eV from the measured one and its dE/dP 7 meV per GPa, though a soft crystal's error per GPa can be many times that, and those tests say nothing of a magnet's slopes."}, "notes": ["The remaining notes are on the crystal's structure and ground state.", "In our tests on oxides, the gap in r²SCAN with a U missed measured ones by 0.5 eV on average, and was about as often too wide as too narrow.", "r²SCAN+U can choose the wrong magnetic order, or give one to a crystal that really has none."], "values": {"gap_slope_with_pressure_meV_per_GPa": 25.6, "gap_slope_with_log_volume_eV": -1.16, "least_direct_gap_slope_with_log_volume_eV": -1.21, "log_moment_slope_with_log_volume": 0.18, "hydrostatic_bulk_modulus_GPa": 45.1}, "structure": {"cell": {"a": 5.927, "b": 6.534, "c": 6.575, "alpha": 78.11, "beta": 75.57, "gamma": 76.08}, "sites": [["Fe", "1a", 0, 0, 0], ["V", "1a", 0.053, 0.8396, 0.5366], ["V", "1a", 0.5251, 0.226, 0.3172], ["V", "1a", 0.5278, 0.7232, 0.7177], ["V", "1a", 0.9995, 0.4389, 0.1576], ["O", "1a", 0.0562, 0.2962, 0.9624], ["O", "1a", 0.0801, 0.9626, 0.286], ["O", "1a", 0.2315, 0.367, 0.2997], ["O", "1a", 0.3305, 0.6784, 0.5772], ["O", "1a", 0.372, 0.908, 0.8955], ["O", "1a", 0.5096, 0.0461, 0.5347], ["O", "1a", 0.5302, 0.5323, 0.9159], ["O", "1a", 0.6615, 0.0939, 0.1144], ["O", "1a", 0.7244, 0.3897, 0.3214], ["O", "1a", 0.8369, 0.684, 0.5868], ["O", "1a", 0.9739, 0.0185, 0.7018], ["O", "1a", 0.9747, 0.6964, 0.0521]], "relaxed_in": "r²SCAN+U (U = 2.5 eV on Fe and 1 eV on V)", "starting_structure": "a calculated one from the Alexandria database"}, "ground_state": {"method": "r²SCAN+U", "program": "dft", "energy_above_hull_meV_per_atom": 107, "band_gap_eV": 1.38, "magnetic_order": "antiferromagnetic", "kind_of_order_is_decided_in_this_method": false}, "notes_on_the_results": {"notes": ["With 2% less and more volume (steps of 0.02 in ln V), and the shape and atoms relaxed, in the same magnetic order, the pressure changes by +0.94 and −0.86 GPa, which is a bulk modulus of 45.1 GPa. Each 1% of volume changes a by 0.22%, b by 0.29% and c by 0.40%, and the angles too.", "The r²SCAN+U gap changes by +23 meV when squeezed and by −23 meV when stretched, so dE/d ln V is −1.16 eV and dE/dP is 25.6 meV per GPa.", "The least direct gap changes by +24 meV when squeezed and by −25 meV when stretched, so its dE/d ln V is −1.21 eV and its dE/dP is 26.9 meV per GPa.", "The integral of the spin density's size, which is 0.37 μB per atom, changes by −0.38% when squeezed and by +0.35% when stretched, so d ln m/d ln V is 0.18.", "The remaining notes are on the crystal's structure and ground state.", "The crystal's relaxation began in space group C2 with 17 atoms in the primitive cell, and didn't keep that symmetry."]}, "run_times": {"this_property": ["r²SCAN+U relaxation in a fixed cell, 11 runs (34 atoms, 96 k-points, spin-polarised): from 90 s (2 steps) to 6.5 min (8 steps) on 16 vCPUs, summing to 44 min.", "r²SCAN+U single point with band energies, 3 runs (34 atoms, 96 k-points, bands at 61 k-points, spin-polarised): 90 s to 1.9 min each on 16 vCPUs (AMD EPYC), summing to 5.0 min.", "Together these used 13 vCPU-hours."]}}